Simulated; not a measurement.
{"formula": "BaGd2ZnO5", "space_group": "Pnma", "property": "the electronic and static permittivities, Born charges and optical vibrations at Γ", "method": {"name": "the dielectric response, starting from the crystal as relaxed in HSE06", "program": "our DFT code", "as_run": ["Our DFT code calculated the response to a field and the vibrations at Γ by perturbation theory in HSE06, for the relaxed crystal, in its magnetic order. The force constants come from a coarser k-mesh than usual, on which soft polar vibrations come out too soft."], "in_general": "Perturbation theory gives the electronic permittivity and, except in most magnets, the Born charges. Where it can't take the ground state's functional, another stands in. Harmonic vibrations give the ions' part. Against measurements, r²SCAN's electronic permittivity was typically 5% off (HSE06's 2%), at worst 31% high or 66% low, and the top frequency 3%. Across 120 crystals, r²SCAN's static permittivity was typically 4% off below 20, and 21% above. Our DFT code gives the electrons' response and force constants. A repeat uses VASP. Our own scripts take slopes where runs give only forces or Berry phases, impose symmetry and sum rules, find the modes, and apply Gonze and Lee's formulas."}, "notes": ["Our DFT code calculated the response to a field and the vibrations at Γ by perturbation theory in HSE06, for the relaxed crystal, in its magnetic order. The force constants come from a coarser k-mesh than usual, on which soft polar vibrations come out too soft."], "caution": "Some of these results are doubtful; see the notes after them.", "structure": {"cell": {"a": 12.467, "b": 5.762, "c": 7.169}, "sites": [["Ba", "4c", 0.1, 0.25, 0.0767], ["Gd", "4c", 0.2079, 0.25, 0.6182], ["Gd", "4c", 0.4256, 0.25, 0.8981], ["Zn", "4c", 0.3503, 0.25, 0.3086], ["O", "4c", 0.4012, 0.25, 0.5695], ["O", "8d", 0.0661, 0.5046, 0.6658], ["O", "8d", 0.2248, 0.0034, 0.3541]], "relaxed_in": "HSE06", "starting_structure": "a measured one from the Crystallography Open Database"}, "values": {"electronic_permittivity": null, "static_permittivity": null, "refractive_index": null, "birefringence": null, "lowest_optical_vibration_at_Γ_in_cm⁻¹": null, "highest_vibration_at_Γ_without_the_longitudinal_shift_in_cm⁻¹": null, "highest_vibration_at_Γ_with_the_longitudinal_shift_in_cm⁻¹": null}, "notes_on_the_results": {"notes": ["This tool's values are printed only as calculated, and are too unsure to count as results. The response to a field didn't converge with the k-points of our usual mesh, and a run on a finer one gave no result.", "Electronic permittivity ε∞, with the ions held: 4.09 along a, 4.08 along b and 4.01 along c, with a mean of 4.06. Well below the gap and above the vibrations, the mean gives a refractive index of 2.014, and the birefringence is 0.020.", "Born charges in e, as means over directions, with their range over an element's sites: Ba +2.78, Gd +3.78 to +3.86, Zn +2.13, O −2.55 to −2.48.", "Static permittivity, with the ions free and the cell held: 21.2 along a, 26.6 along b and 21.3 along c, with a mean of 23.0. Of the 19.0 that the ions add to the mean, 2.47 comes from the vibration at 74 cm⁻¹ (kinetic energy 56% O and 34% Ba), 2.17 from that at 285 cm⁻¹ (77% O and 17% Zn) and 2.14 from that at 201 cm⁻¹ (88% O). The lowest vibration that adds 0.1 or more is at 63 cm⁻¹ (75% Ba and 21% Gd), and adds 0.43. The polar vibrations' mean frequency, weighted by what each adds and taken over inverse squares, is 122 cm⁻¹.", "Optical vibrations at Γ, without the longitudinal shift, run from 47 to 595 cm⁻¹, and number 105. The lowest one's kinetic energy is 49% Gd, 28% O and 15% Ba, and the highest one's 99% O. With the field that a long polar wave brings, the highest frequency in any direction is 596 cm⁻¹."], "on_the_method": {"caveats": ["This tool's values are printed only as calculated, and are too unsure to count as results."]}}, "run_times": {"this_calculation": ["Our DFT code, HSE06 DFPT Γ-point phonons with their ground state (36 atoms, 8 k-points, spin-polarised): 2.1 h on 32 vCPUs (AMD EPYC).", "Our DFT code, HSE06 single point (36 atoms, 6 k-points, spin-polarised): 76 s on 16 vCPUs (AMD EPYC).", "Our DFT code, HSE06 DFPT permittivity and Born charges with their ground state (36 atoms, 6 k-points, spin-polarised): 25 min on 32 vCPUs (AMD EPYC).", "Our DFT code, HSE06 DFPT permittivity and Born charges with their ground state, unfinished (36 atoms, 24 k-points, spin-polarised): 10 h on 32 vCPUs (AMD EPYC).", "Together these used 402 vCPU-hours."]}}